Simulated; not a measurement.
{"formula": "(H3O)CdCl3", "space_group": "Pnma", "property": "surface energy and band edges", "of": {"face": "(0 0 1)", "terminations": ["H2Cl, with O at 0.18 Å beneath it as cut", "Cl, with Cl at 0.90 Å and Cd at 1.05 Å beneath it as cut"]}, "method": {"name": "r²SCAN+rVV10 on a slab, with HSE06 for the band edges that are marked so", "program": "dft", "known_error": "In our tests on ten faces, ionisation energies were on average 0.4 eV off in HSE06 and 0.8 in r²SCAN, and up to 1.1 and 1.7 too low (MgO), and seven faces' affinities 0.3 and 0.4 eV off on average, and up to 0.9 and 1.2; the surface energy is untested."}, "notes": ["The band edges are the crystal's own, and leave out the face's states in the gap, which either side may hold.", "Layers, chains or molecules can stay where the learned potential left them, with forces under the limit, so the outer atoms' moves are unsure.", "The cut breaks 2.8 Cd–Cl (2.60 Å) bonds per nm², besides 2.8 H–Cl (2.05 Å) contacts, for the two new faces together.", "The slab's two sides differ, so its energy and stress are their means, and any pair of numbers is in the order of the terminations.", "The slab is bare and stoichiometric. A learned potential (PET-OMat) chose its cut and starting positions, from which r²SCAN+rVV10 relaxed it, with its middle held. A reconstruction may have been missed.", "The remaining notes are on the crystal's structure and ground state.", "The gap in r²SCAN+rVV10 is typically 20 to 30% too narrow, by our tests."], "caution": "The crystal's structure or ground state is in some doubt; see the notes after the results.", "structure": {"cell": {"a": 8.803, "b": 4.044, "c": 14.829}, "sites": [["Cd", "4c", 0.2025, 0.25, 0.026], ["O", "4c", 0.4505, 0.25, 0.799], ["H", "4c", 0.4374, 0.25, 0.7321], ["H", "8d", 0.0197, 0.0546, 0.6883], ["Cl", "4c", -0.0153, 0.25, 0.9031], ["Cl", "4c", 0.1566, 0.25, 0.4635], ["Cl", "4c", 0.3108, 0.25, 0.1891]], "relaxed_in": "r²SCAN+rVV10", "starting_structure": "a calculated one from the Materials Project", "slab": {"atoms": 64, "thickness_A": 29.7, "surface_cell": {"a": 4.04, "b": 8.8, "gamma": 90.0}}}, "values": {"mean_surface_energy_J_per_m2": 0.22, "ionisation_energy_eV": [7.5, 7.89], "electron_affinity_eV": [3.36, 3.75], "ionisation_energy_hse06_eV": [8.06, 8.45], "electron_affinity_hse06_eV": [3.09, 3.47], "empty_surface_states_below_conduction_bottom_eV": 0.14, "mean_tensile_surface_stress_averaged_over_directions_N_per_m": 0.3, "outer_atoms_move_out_from_slab_middle_A": [{"Cl": 0.03, "H": -0.09}, {"Cl": 0.04}]}, "ground_state": {"method": "r²SCAN+rVV10", "program": "dft", "energy_above_hull_meV_per_atom": 26, "magnetic_order": "none"}, "notes_on_the_results": {"notes": ["Another cut of this face gives 0.28 J/m².", "The remaining notes are on the crystal's structure and ground state.", "The crystal's relaxation moved far from the starting structure."]}, "run_times": {"this_property": ["The learned potential PET-OMat, first guess at the structure, which DFT may not use (32 atoms): 12 s on 4 vCPUs (AMD EPYC).", "The learned potential PET-OMat, screening and relaxations of candidate slabs, 3 runs (at most 128 atoms): from 3.8 min (1 face) to 24 min (13 faces) on 16 vCPUs (AMD EPYC), summing to 32 min.", "r²SCAN+rVV10 relaxation in a fixed cell, 8 runs (cell with vacuum): from 22 s (32 atoms, 8 k-points, 7 steps) to 2.2 min (96 atoms, 4 k-points, 17 steps) on 16 vCPUs (AMD EPYC), summing to 6.6 min.", "r²SCAN+rVV10 single point, 12 runs: from 8 s (32 atoms, 40 k-points) to 49 s (96 atoms, 6 k-points, cell with vacuum) on 16 vCPUs (AMD EPYC), summing to 4.3 min.", "r²SCAN+rVV10 single point, 3 runs (32 atoms): from 16 s (30 k-points) to 19 s (6 k-points, cell with vacuum) on 4 vCPUs (AMD EPYC), summing to 53 s.", "r²SCAN+rVV10 single point with band energies, 3 runs (cell with vacuum): from 57 s (64 atoms, 15 k-points, bands at 26 k-points) to 75 s (96 atoms, 10 k-points, bands at 21 k-points) on 16 vCPUs (AMD EPYC), summing to 3.2 min.", "r²SCAN+rVV10 single point with band energies, 2 runs (32 atoms, bands at 1 k-point): 14 s (18 k-points) and 14 s (20 k-points) on 4 vCPUs (AMD EPYC).", "HSE06 single point with band energies (32 atoms, 18 k-points, bands at 1 k-point): 23 s on 16 vCPUs (AMD EPYC).", "HSE06 single point, 3 runs (cell with vacuum): from 32 s (32 atoms, 6 k-points) to 48 s (64 atoms, 3 k-points) on 16 vCPUs (AMD EPYC), summing to 1.9 min.", "Together these used 13 vCPU-hours.", "These runs were for 5 cuts of its faces together."]}}